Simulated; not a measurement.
{"formula": "SrLaIrO6", "space_group": "P-31c", "property": "electric field gradients and quadrupole couplings", "method": {"name": "r²SCAN", "program": "dft", "known_error": "These runs use the DFT code's usual PAW data, as the ground state did."}, "notes": ["The gradients are for atoms at rest. Vzz is the tensor's principal value of largest size. A coupling is the size of eQVzz/h, for the isotope's tabulated quadrupole moment Q (Stone, IAEA, INDC(NDS)-0833, 2021).", "Spin–orbit coupling is left out, which can move the gradients at and beside Ir. In our tests it moved some heavy elements' by next to nothing, and Bi's in Bi₂Se₃ by over half.", "The gradients are those of the magnetic state, whose order, uneven filling of the orbitals or slight distortion can give a site a gradient or an asymmetry that the structure's symmetry forbids. Where it makes a site's atoms differ, the largest is given. An NQR line leaves out the hyperfine field of that order, which would split it.", "The gradient at Ir depends on how its open d shell is filled, which spin–orbit coupling, left out here, can change. In our tests on four salts of Fe with nearly degenerate d orbitals, the splittings were mostly 1.6 to 3 times too large.", "The remaining notes are on the crystal's structure and ground state.", "Without a U, r²SCAN can turn an insulating oxide or halide with moments into a metal.", "The magnetic orders were compared without spin–orbit coupling, which is strong on Ir, and can change which is lowest.", "r²SCAN can give a metal moments that are too large, or that the real one lacks, and can choose the wrong order."], "caution": "Some of these results are doubtful; see the notes after them.", "structure": {"cell": {"a": 5.804, "c": 9.587}, "sites": [["Sr", "2b", 0, 0, 0], ["La", "2c", "1/3", "2/3", 0.25], ["Ir", "2d", "2/3", "1/3", 0.25], ["O", "12i", 0.0625, 0.3958, 0.6387]], "relaxed_in": "r²SCAN", "starting_structure": "a calculated one from the Alexandria database"}, "values": {"sites": {"Sr": {"Vzz_1e21_V_per_m2": 2.53, "asymmetry": 0.0, "isotope": "87Sr", "quadrupole_coupling_size_MHz": 18.7, "highest_NQR_line_MHz": 3.11}, "La": {"Vzz_1e21_V_per_m2": 12.6, "asymmetry": 0.0, "isotope": "139La", "quadrupole_coupling_size_MHz": 62.8, "highest_NQR_line_MHz": 13.5}, "Ir": {"Vzz_1e21_V_per_m2": 8.61, "asymmetry": 0.0, "Vzz_axis": "along c", "isotope": "191Ir", "quadrupole_coupling_size_MHz": 170, "highest_NQR_line_MHz": 85.0}, "O": {"Vzz_1e21_V_per_m2": 5.87, "asymmetry": 0.46, "isotope": "17O", "quadrupole_coupling_size_MHz": 3.63, "highest_NQR_line_MHz": 1.05}}}, "ground_state": {"method": "r²SCAN", "program": "dft", "energy_above_hull_meV_per_atom": 125, "magnetic_order": "ferromagnetic"}, "notes_on_the_results": {"notes": ["By Löwdin's projections in the DFT code, Ir's d orbitals hold 6.45 electrons, and dxy + dx²−y² − (dxz + dyz)/2 − dz² is +0.03, with z along the axis of Vzz. These counts move charge from anions to cations, so they compare only between sites with like neighbours, and to about 0.03 electron. A positive imbalance makes Vzz more positive, but uneven p orbitals, which aren't counted, often outweigh it.", "The gradient at Ir is less sure than the known error says.", "At Sr, La and O, a coarser mesh of k-points may change the gradient by up to a quarter, or by 0.04 × 10²¹ V/m² where it is small."]}, "run_times": {"this_property": ["r²SCAN single point with electric field gradients (18 atoms, 726 k-points, spin-polarised): 67 s on 16 vCPUs (Intel Xeon).", "r²SCAN single point with electric field gradients on a coarser k-mesh as a check (18 atoms, 320 k-points, spin-polarised): 80 s on 16 vCPUs (Intel Xeon).", "r²SCAN single point (18 atoms, 320 k-points, spin-polarised): 67 s on 16 vCPUs (AMD EPYC).", "Together these used 57 vCPU-minutes."]}}